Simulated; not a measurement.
{"formula": "MgHgZn2S4", "space_group": "I-42m", "property": "point defect", "of": {"defect": "Fe on Mg's site"}, "method": {"name": "HSE06 supercell at one k-point, with the atoms held where r²SCAN left them after a search in PBEsol, and corrected for its size", "program": "VASP 6.6.1, with our DFT code for the band gap and the permittivities, and pydefect 0.10.1 for the correction", "known_error": "Twelve levels of V to Ni in five semiconductors, none an oxide or halide, lay 0.2 eV too near the valence band on average and up to 0.75."}, "notes": ["Where Fe has a partly filled d or f shell, its levels are less sure, since its structures and spins come from semilocal functionals, and a hybrid too can misplace such a shell.", "An electron that might trap itself beside it wasn't sought. Only the nearest neighbours are listed, so longer bonds may be left out.", "The remaining notes are on the crystal's structure and ground state.", "The gap in r²SCAN is typically 20 to 30% too narrow, by our tests."], "caution": "Some of these results are doubtful; see the notes after them.", "values": {"host_band_gap_eV": 2.68, "stable_charges": [1, 0], "transition_levels": [{"charges": "+1/0", "above_valence_band_eV": 0.79, "below_conduction_band_eV": 1.89}]}, "structure": {"cell": {"a": 5.544, "c": 11.337}, "sites": [["Mg", "2a", 0, 0, 0], ["Hg", "2b", 0, 0, 0.5], ["Zn", "4d", 0, 0.5, 0.25], ["S", "8i", 0.2406, 0.2406, 0.1358]], "relaxed_in": "r²SCAN", "starting_structure": "a calculated one from the Alexandria database"}, "ground_state": {"method": "r²SCAN", "program": "our DFT code", "energy_above_hull_meV_per_atom": 31, "magnetic_order": "none"}, "notes_on_the_results": {"notes": ["Charges from +4 to −2 were calculated, in a supercell of 48 atoms whose images lie 10.4 Å apart. There, at one mean-value k-point, away from Γ, VASP relaxed 34 defect structures with PBEsol, and then, with r²SCAN, the best at each charge that the defect held. A relaxation stops, often at its first step in the second functional, once it is predicted to gain under 4 meV more in the first or 8 meV in the second, and that gain is counted. One that runs out of steps may have up to 50 meV left. The size correction (after Kumagai and Oba) uses a static permittivity of 9.9.", "VASP then ran HSE06 on three of the defect's structures and on the perfect cell, with the atoms held. Those are the states that were stable in r²SCAN or might become so, with any other spin that lay lowest in PBEsol but that neither of the two could hold, and the hybrid hasn't tested any other charge. The valence-band top is the perfect cell's highest level, moved by r²SCAN's step from its k-point to the true top, and the gap of 2.7 eV is HSE06's by our DFT code. These values leave out spin–orbit coupling, which hardly changes the ground state's gap.", "As the Fermi level rises through the gap, the defect's charge goes from +1 to 0. (+1/0) lies 0.79 eV above the valence-band top and 1.89 eV below the conduction-band bottom. No negative state was found to be stable in the gap.", "Counting from the valence-band top, the study from r²SCAN's energies, in the same gap, has (+1/0) at 1.23 eV.", "At a charge of 0, with four unpaired electrons and 95% of the atoms' spin on one Fe, it has 4 S at 2.36 Å, where Mg had 4 S at 2.44 Å. At a charge of +1, with five unpaired electrons and 86% of the atoms' spin on one Fe, it has 4 S at 2.31 Å, where Mg had 4 S at 2.44 Å.", "HSE06 often makes so wide a gap too narrow, by a few tenths of an eV or, in the widest, by over 2 eV, so levels may lie further from one edge or both than is given, and one just inside the true gap may be missed."]}, "run_times": {"this_property": ["Our DFT code, r²SCAN single point (8 atoms, 75 k-points): 6 s on 4 vCPUs (AMD EPYC).", "Our DFT code, HSE06 single point (8 atoms, 75 k-points): 24 s on 16 vCPUs (AMD EPYC).", "Our DFT code, r²SCAN single point with band energies (8 atoms, 147 k-points, bands at 4 k-points): 8 s on 4 vCPUs (AMD EPYC).", "Our DFT code, r²SCAN DFPT Γ-point phonons, permittivity and Born charges with their ground state (8 atoms, 5×5×5 k-mesh, further k-points of its own for the field's response): 35 s on 16 vCPUs (AMD EPYC).", "pydefect, finite-size charge corrections, 38 runs: 2 to 3 s each on 4 vCPUs (AMD EPYC), summing to 88 s.", "Its runs, timed or not, include those on the perfect crystal, and the semilocal search for the defect's structures."]}}